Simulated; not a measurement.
{"formula": "NaCd4P3", "space_group": "R-3m", "property": "Seebeck coefficient against doping and temperature", "of": {"carriers": "electrons"}, "method": {"name": "Boltzmann equation at a constant relaxation time, on r²SCAN's bands with spin–orbit coupling", "program": "The DFT code and BoltzTraP2 26.3.1", "known_error": "In our tests on 18 doped crystals with gaps under 1 eV in r²SCAN, it missed 76 measured coefficients by 24 μV/K in the median, and nine in ten by under 100. Our checks add no k-points between the lines that a note describes, so a value can occasionally be off by several times what they show, above all where many bands cross near an edge, as in a supercell."}, "notes": ["The undoped values hang on the gap, and the coefficient above all on the assumption that electrons and holes have the same relaxation time. At 300 K they hold only for a perfect crystal, since a real one's defects can outnumber so few carriers.", "Each mass is that of one parabolic band with as many electrons and the same conductivity or Seebeck coefficient. Those are of the electrons alone, and count the undoped crystal's own among them.", "The values without an axis are for grains of all orientations side by side.", "While one sign of carrier conducts, the coefficient depends on how the relaxation time changes with energy, and not on its length. The second set of values has scattering in proportion to the density of states, which in doped crystals missed measurements by more, nearly always falling short, and sometimes had the wrong sign.", "Doping only moves the Fermi level in the static crystal's bands, which is crude at 10²¹ per cm³. Phonon drag and polarons are left out, and whether the crystal can be so doped or so heated isn't calculated."], "caution": "Some of these results are doubtful; see the notes after them.", "values": {"net_doping_per_cm3": [1e+18, 1e+19, 1e+20, 1e+21], "seebeck_coefficient_microvolt_per_K": {"300 K": [-186, -70, -35, null], "600 K": [-277, -144, -94, null], "900 K": [-210, -216, -148, null]}, "seebeck_coefficient_with_scattering_by_density_of_states_microvolt_per_K": {"300 K": [-126, -17, 2, null], "600 K": [-204, -54, 1, null], "900 K": [-192, -100, -8, null]}, "seebeck_coefficient_by_axis_microvolt_per_K": {"a": {"300 K": [-187, -73, -35, null], "600 K": [-281, -148, -92, null], "900 K": [-216, -220, -147, null]}, "c": {"300 K": [-177, -49, -45, null], "600 K": [-247, -100, -125, null], "900 K": [-155, -167, -173, null]}}, "conductivity_over_relaxation_time_1e18_per_ohm_m_s": {"300 K": [0.32, 2.4, 14, null], "600 K": [0.29, 2.2, 14, null], "900 K": [0.63, 1.9, 12, null]}, "conductivity_over_relaxation_time_by_axis_1e18_per_ohm_m_s": {"a": {"300 K": [0.42, 3.2, 21, null], "600 K": [0.38, 3.0, 19, null], "900 K": [0.85, 2.7, 18, null]}, "c": {"300 K": [0.12, 0.77, 1.4, null], "600 K": [0.097, 0.62, 1.8, null], "900 K": [0.18, 0.48, 2.1, null]}}, "undoped_seebeck_coefficient_microvolt_per_K": {"300 K": -490, "600 K": -241, "900 K": -178}, "undoped_seebeck_coefficient_with_scattering_by_density_of_states_microvolt_per_K": {"300 K": -628, "600 K": -307, "900 K": -207}, "undoped_seebeck_coefficient_by_axis_microvolt_per_K": {"a": {"300 K": -489, "600 K": -243, "900 K": -184}, "c": {"300 K": -499, "600 K": -224, "900 K": -122}}, "undoped_conductivity_over_relaxation_time_1e18_per_ohm_m_s": {"300 K": 0.00084, "600 K": 0.091, "900 K": 0.54}, "undoped_conductivity_over_relaxation_time_by_axis_1e18_per_ohm_m_s": {"a": {"300 K": 0.0011, "600 K": 0.12, "900 K": 0.73}, "c": {"300 K": 0.00033, "600 K": 0.031, "900 K": 0.15}}, "undoped_carriers_of_each_sign_per_cm3": {"300 K": 2100000000000000.0, "600 K": 2.9e+17, "900 K": 2.2e+18}, "fermi_level_above_the_conduction_band_bottom_eV": {"300 K": [0.03, 0.16, 0.43, null], "600 K": [-0.03, 0.13, 0.39, null], "900 K": [-0.04, 0.08, 0.34, null]}, "conductivity_mass_in_electron_masses": {"300 K": [0.087, 0.12, 0.2, null], "600 K": [0.11, 0.13, 0.21, null], "900 K": [0.14, 0.15, 0.23, null]}, "seebeck_mass_in_electron_masses": {"300 K": [0.085, 0.11, 0.25, null], "600 K": [0.11, 0.13, 0.36, null], "900 K": [0.16, 0.18, 0.43, null]}, "highest_power_factor_over_relaxation_time_1e10_W_per_m_K2_s": {"300 K": 7.0, "600 K": 28, "900 K": 54}, "doping_at_that_power_factor_per_cm3": {"300 K": 2e+20, "600 K": 2e+20, "900 K": 3e+20}, "seebeck_coefficient_at_that_power_factor_microvolt_per_K": {"300 K": -58, "600 K": -104, "900 K": -130}, "with_a_coefficient_of_at_least_100_microvolt_per_K": {"highest_power_factor_over_relaxation_time_1e10_W_per_m_K2_s": {"300 K": 1.2}, "doping_at_that_power_factor_per_cm3": {"300 K": 3e+18}, "seebeck_coefficient_at_that_power_factor_microvolt_per_K": {"300 K": -121}}, "gap_of_these_bands_eV": 0.37}, "structure": {"cell": {"a": 4.346, "c": 33.447}, "sites": [["Na", "3a", 0, 0, 0], ["Cd", "6c", 0, 0, 0.2005], ["Cd", "6c", 0, 0, 0.4018], ["P", "3b", 0, 0, 0.5], ["P", "6c", 0, 0, 0.278]], "relaxed_in": "r²SCAN", "starting_structure": "a calculated one from the Open Quantum Materials Database"}, "ground_state": {"method": "r²SCAN", "program": "dft", "energy_above_hull_meV_per_atom": 0, "magnetic_order": "none"}, "notes_on_the_results": {"notes": ["The undoped crystal's own electrons and holes change the coefficient by 10 μV/K or more up to 10¹⁸ per cm³ at 600 K and up to 10¹⁸ at 900 K, and the second set's often at heavier doping and lower temperature too. Those values hang on the gap, and on giving electrons and holes the same relaxation time. r²SCAN usually makes a gap too narrow. HSE06 gives these bands a gap of 0.65 eV.", "The bands have a gap of 0.37 eV, against a gap of 0.39 eV without spin–orbit coupling.", "Within 0.3 eV of their bottom, the conduction bands have minima at Γ (one valley).", "The sums count the calculated bands' states within 1.2 eV of the band edges, with BoltzTraP2's limit on the Fermi function's argument (fd._FD_XMAX) set to 60. For the second set, our script finds the mean squared velocity at each energy in bins of 0.005 meV, on up to eight randomly shifted k-meshes.", "BoltzTraP2 interpolated the bands from 532 k-points that symmetry leaves distinct, and misses further points near the edges by about 1 meV. The crystal's lattice planes lie up to 11.1 Å apart, so each k-point near a band edge was put on a line of 16 across the zone, at right angles to those planes. As a check, the sums were repeated with lines of half as many, and with a Fourier series that is smoother from one line to the next, each time with other random shifts. That changes the given tables of Seebeck coefficients and conductivities by 1% or less, with a coefficient's size taken as at least 86 μV/K and at most 500.", "A null Seebeck coefficient at one doping is where the Fermi level would lie over 0.5 eV beyond the gap, which wasn't calculated.", "The highest power factor is sought among the dopings of 10¹⁷ to 10²¹ per cm³ that give the coefficient the carriers' own sign, and leave the Fermi level within 0.5 eV of the gap. At 300, 600 and 900 K it is still rising at one of those limits. At 300 K its coefficient is under 100 μV/K in size, so the carriers' own conduction of heat would leave a poor thermoelectric.", "The remaining notes are on the crystal's structure and ground state.", "In r²SCAN, a gap as narrow as this crystal's is often half the real one, or less."]}, "run_times": {"this_property": ["r²SCAN+SOC single point with band energies, 4 runs (8 atoms, 98 k-points): from 8 s (bands at 17 k-points) to 11 s (bands at 75 k-points) on 16 vCPUs (AMD EPYC), summing to 37 s.", "r²SCAN+SOC single point with band energies, 2 runs (8 atoms, 98 k-points): 2.7 min (bands at 201 k-points) and 4.8 min (bands at 200 k-points) on 4 vCPUs (Intel Xeon).", "BoltzTraP2, band interpolation and Boltzmann transport, 3 runs (8 atoms, 10 bands): from 23 s to 41 s (both of those: 532 irreducible k-points) on 4 vCPUs (AMD EPYC), summing to 97 s.", "BoltzTraP2, band interpolation and search for valleys (8 atoms, 10 bands, 137 irreducible k-points): 12 s on 4 vCPUs (AMD EPYC).", "Together these used 47 vCPU-minutes."]}}